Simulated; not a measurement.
{"formula": "Sr2PdCu", "space_group": "P2_1/m", "property": "electric field gradients and quadrupole couplings", "method": {"name": "r²SCAN", "program": "our DFT code", "known_error": "In our tests on 74 crystals, 83 quadrupole couplings of various elements lay typically 10% from the measured ones, and within 25% four times in five, though small ones can be far off."}, "notes": ["The gradients are for atoms at rest. Vzz is the tensor's principal value of largest size. A coupling is the size of eQVzz/h, for the isotope's tabulated quadrupole moment Q (Stone, IAEA, INDC(NDS)-0833, 2021). A site's number counts its element's sites in the structure's order.", "The gradient at Pd is what is left of large parts that cancel. In our repeats of gradients over 0.3 × 10²¹ V/m² that passed our other checks, our DFT code's and VASP's sizes differed by over a quarter at 3 of 36 sites of Pd and 12 of 55 of Pt."], "caution": "Some of these results are doubtful; see the notes after them.", "values": {"sites": {"Sr1": {"Vzz_1e21_V_per_m2": -1.99, "asymmetry": 0.32, "isotope": "87Sr", "quadrupole_coupling_size_MHz": 14.7, "highest_NQR_line_MHz": 2.43}, "Sr2": {"Vzz_1e21_V_per_m2": -2.44, "asymmetry": 0.42, "isotope": "87Sr", "quadrupole_coupling_size_MHz": 18.0, "highest_NQR_line_MHz": 2.96}, "Pd": {"Vzz_1e21_V_per_m2": 5.24, "asymmetry": 0.41, "isotope": "105Pd", "quadrupole_coupling_size_MHz": 83.6, "highest_NQR_line_MHz": 24.3}, "Cu": {"Vzz_1e21_V_per_m2": 4.17, "asymmetry": 0.77, "Vzz_axis": "along c", "isotope": "63Cu", "quadrupole_coupling_size_MHz": 22.2, "highest_NQR_line_MHz": 12.1}}}, "structure": {"cell": {"a": 6.151, "b": 4.436, "c": 8.694, "beta": 110.7}, "sites": [["Sr", "2e", 0.2196, 0.25, 0.4324], ["Sr", "2e", 0.2239, 0.25, 0.9286], ["Pd", "2e", 0.6174, 0.25, 0.2791], ["Cu", "2e", 0.6203, 0.25, 0.7798]], "relaxed_in": "r²SCAN", "starting_structure": "a calculated one from the Open Quantum Materials Database"}, "ground_state": {"method": "r²SCAN", "program": "our DFT code", "energy_above_hull_meV_per_atom": 8, "magnetic_order": "none"}, "notes_on_the_results": {"notes": ["By Löwdin's projections, Cu's d orbitals hold 9.79 electrons, and dxy + dx²−y² − (dxz + dyz)/2 − dz² is −0.01, with z along the axis of Vzz. These counts move charge from anions to cations, so they compare only between sites with like neighbours, and to about 0.03 electron. A positive imbalance makes Vzz more positive, but uneven p orbitals, which aren't counted, often outweigh it.", "At Sr1, Sr2 and Pd, a coarser mesh of k-points may change the gradient by up to a quarter, or by 0.04 × 10²¹ V/m² where it is small."]}, "run_times": {"this_property": ["Our DFT code, r²SCAN single point with electric field gradients, 2 runs (8 atoms): 19 s (880 k-points) and 36 s (1,800 k-points) on 16 vCPUs (AMD EPYC).", "Our DFT code, r²SCAN single point (8 atoms, 378 k-points): 17 s on 16 vCPUs (AMD EPYC).", "Together these used 19 vCPU-minutes."]}}